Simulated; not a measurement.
{"formula": "MgGa2S4", "space_group": "P-42m", "property": "elastic stiffness", "method": {"name": "r²SCAN, from the stresses under strains of about 1% with the atoms relaxed, at 0 K", "program": "dft", "known_error": "In our tests of r²SCAN on semiconductors and insulators without moments, the bulk modulus was typically 6% from the measured one (167 crystals), and the shear modulus 4%, mostly too high (57)."}, "notes": ["The constants are the independent ones, in Voigt's notation, with x along a and y in the plane of a and b.", "The first three moduli are a polycrystal's, as Hill's means of Reuss's and Voigt's bounds, and they give the sound speeds and the Debye temperature. The hydrostatic bulk modulus is a single crystal's, in the limit of zero pressure. The minimum conductivity is Cahill's estimate of what vibrations alone would carry in the same solid fully disordered, at high temperature, and isn't the crystal's.", "An elastically stable crystal can still have unstable vibrations.", "The remaining notes are on the crystal's structure and ground state.", "The gap in r²SCAN is typically 20 to 30% too narrow, by our tests."], "structure": {"cell": {"a": 5.199, "c": 5.698}, "sites": [["Mg", "1a", 0, 0, 0], ["Ga", "2f", 0.5, 0, 0.5], ["S", "4n", 0.264, 0.264, 0.2596]], "relaxed_in": "r²SCAN", "starting_structure": "a calculated one from the Alexandria database"}, "values": {"bulk_modulus_GPa": 51.0, "shear_modulus_GPa": 25.7, "young_modulus_GPa": 66.0, "poisson_ratio": 0.28, "elastically_stable": true, "elastic_constants_GPa": {"C11": 77.0, "C12": 55.6, "C13": 33.0, "C33": 68.6, "C44": 29.3, "C66": 54.0}, "density_g_per_cm3": 3.15, "hydrostatic_bulk_modulus_GPa": 50.2, "bulk_modulus_bounds_GPa": [50.2, 51.8], "shear_modulus_bounds_GPa": [22.2, 29.3], "universal_anisotropy_index": 1.6, "bulk_over_shear_modulus": 1.98, "young_moduli_along_x_y_z_GPa": [35.3, 35.3, 52.2], "linear_compressibilities_along_x_y_z_per_TPa": [5.15, 5.15, 9.63], "longitudinal_sound_speed_km_per_s": 5.2, "transverse_sound_speed_km_per_s": 2.86, "mean_sound_speed_km_per_s": 3.19, "debye_temperature_K": 339, "minimum_lattice_thermal_conductivity_W_per_m_K": 0.77}, "ground_state": {"method": "r²SCAN", "program": "dft", "energy_above_hull_meV_per_atom": 23, "magnetic_order": "none"}, "notes_on_the_results": {"notes": ["The remaining notes are on the crystal's structure and ground state.", "The crystal lies 23 meV per atom above another structure of this formula, one from the Materials Project in space group C2/c."]}, "run_times": {"this_property": ["r²SCAN relaxation in a fixed cell for the elastic constants, 5 runs (7 atoms, 128 k-points): from 18 s (1 step) to 71 s (4 steps) on 4 vCPUs (Intel Xeon), summing to 3.8 min."]}}